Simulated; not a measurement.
{"fragment": "Al(CH2CHCH2)(C2H5)", "formula": "AlC5H10", "face": "RhAl(110)", "about": "Part of a network of reactions for the thermal atomic layer deposition of RhAl on itself. The slab was cut from the crystal at rev-vdW-DF2's lattice (a = 2.990 Å), and is 6.4 Å thick, with its lowest 50% of atoms held and Al and Rh outermost. In rev-vdW-DF2 it had the lowest surface energy of 8 endings of 5 low-index faces that aren't polar, each in its smallest cell, at chemical potentials midway between those of the film's equilibria with its two neighbouring solids. In rev-vdW-DF2's tests of this slab with Cl, CO and an adatom, a finer k-mesh than the energies' moved an energy of adsorption by up to 0.04 eV (2.3%), a wider cell (where the site was the same) by 0.009 eV (0.5%), and more held layers by 0.06 eV (3.7%), where the percentages are of those energies' mean size.", "method": "Plane-wave PAW DFT. rev-vdW-DF2 made the structures and vibrations, from starts that learned potentials proposed, and r²SCAN+rVV10, optB88-vdW and RPBE are single points on those structures. optB88-vdW is close kin to rev-vdW-DF2, so their agreement shows little, and RPBE has no dispersion, so it binds large fragments too weakly. A star marks what is adsorbed. Each fragment is alone in its cell on a clean face, where a film that grows is crowded and rough. Energies are electronic, with no zero-point energy unless they say so. The slab is Al32Rh32, with its lowest 32 atoms held, in a cell of 1.01 nm² by 25 Å, with a dipole correction. Its k-mesh is 2×2 shifted for structures and 3×3 for energies, which are extrapolated from a Gaussian smearing of 0.2 eV. Each energy had a search for lower electronic states. rev-vdW-DF2's also tested for a magnet, and the other methods have spin only where it found one. Free molecules and solids were relaxed in rev-vdW-DF2 too, in cells and meshes of their own, and each method has one cutoff for them and the slab. Atoms count as bonded within 1.22 times the sum of their covalent radii plus 0.1 Å, and hollows of different stacking aren't told apart. Wavenumbers are with the slab held still, so by the reduced mass the stretch of a bond to one of its atoms is too low, by up to about half where that atom is much the lighter.", "search": "The learned potential PET-MAD relaxed 112 starts, which were made by docking it at random sites. It then tried 96 changes to the lowest. Another learned potential relaxed 144 more starts. DFT relaxed 6 of the proposed structures.", "known_errors": ["Against 9 binding energies of H, O and small molecules on Ru, Rh and Ir, derived from measurements, the mean absolute error was 0.33 eV (29% of the mean size) in rev-vdW-DF2, 0.49 (43%) in r²SCAN+rVV10, 0.33 (29%) in optB88-vdW and 0.29 (25%) in RPBE. In rev-vdW-DF2, all of them were too strong. RPBE's error is mostly that of NH₃ and two alkanes, which it binds too weakly or not at all. In rev-vdW-DF2, 7 differences between them of over 0.2 eV (0.61 on average) were 25% off, and 100% had the right sign. So rev-vdW-DF2 missed our pass mark (0.2 eV and 25%, with differences under 50% off and 85% right in sign). Trends between faces are barely tested. No measured case had a halogen, a precursor or a large ligand, or was on Mo or a compound.", "In all 26 whole reactions that were checked against tabulated enthalpies (of metal halides, carbonyls and RuO₄), all four methods put the way from the gaseous precursor to the film too far uphill, by a mean 1.6 to 1.9 eV a molecule (47% to 57% of the mean size). Their spread doesn't show this error, and how it's shared among the steps is unknown.", "A random 75 early fragments were searched again, about three times as hard and from another seed. In rev-vdW-DF2 that found a state over 0.1 eV lower (3% of a mean formation energy) in 6 of them, by at most 0.8 eV. The larger ones among them had had about 50 to 65 starts on PET-MAD, where later ones have 112."], "formation_energy_eV": {"reaction": "Al(solid) + 5 CH4(g) → Al(CH2CHCH2)(C2H5)* + 5 H2(g)", "rev-vdW-DF2": 2.32, "r²SCAN+rVV10": 2.57, "optB88-vdW": 2.27, "RPBE": 4.03, "range": "1.76 eV, 63% of their mean size (0.30 eV without RPBE)", "signs": "agree"}, "in_rev-vdW-DF2": {"bonded": "Al to 2 Al and 2 Rh; C to 1 Rh (×3)", "bonds_to_the_slab_Å": {"Al1–Rh(s)": [2.35, 2.57], "Al1–Al(s)": [2.89, 3.0], "C9–Rh(s)": [2.23], "C12–Rh(s)": [2.26], "C14–Rh(s)": [2.25]}, "own_bonds_Å": {"Al1–C2": 1.97, "C2–C5": 1.54, "C9–C12": 1.42, "C12–C14": 1.48}, "bader_charge_e": 0.77, "bader_charges_e": {"Al1": 1.81, "C2": -0.67, "C5": 0.03, "C9": -0.14, "C12": -0.1, "C14": -0.19}, "work_function_eV": {"clean": 5.05, "with_it": 4.26}, "d_band_centre_of_the_bonded_atoms_when_clean_eV": -1.61, "largest_move_of_a_slab_atom_Å": 0.31, "wavenumbers_cm-1": "49 61 91 94 103 117 148 160 214 233 294 302 362 414 484 605 626 680 748 886 899 913 922 930 959 1015 1056 1167 1178 1208 1214 1363 1368 1396 1416 1440 1456 1459 2920 2930 2936 2967 2978 2985 2987 3001 3006 3094", "poses_and_their_eV_above_it_on_the_structures_mesh": [["Al to 2 Al and 2 Rh; C to 1 Rh (×3)", 0.0], ["Al to 2 Al and 2 Rh; C to 1 Al; C to 1 Rh (×2)", 0.03], ["Al to 2 Al and 2 Rh; C to 1 Rh", 0.04], ["Al to 2 Al and 2 Rh; C to 1 Rh (×2); C to 1 Al", 0.06]], "structure_Å": "Al1 0.00 0.00 1.89; C2 -0.41 0.08 3.82; H3 0.47 0.32 4.43; H4 -0.73 -0.94 4.11; C5 -1.55 1.08 4.08; H6 -1.84 1.09 5.15; H7 -1.27 2.11 3.82; H8 -2.45 0.84 3.50; C9 2.65 4.42 2.16; H10 3.50 5.03 2.47; H11 1.67 4.83 2.43; C12 2.81 3.02 2.09; H13 3.81 2.61 2.31; C14 1.69 2.06 2.22; H15 0.82 2.53 2.70; H16 2.02 1.20 2.82; Al(s) 2.03 -1.05 -0.04; Al(s) -1.52 1.47 -0.08; Rh(s) 1.14 1.47 0.12; Rh(s) -0.59 -1.00 -0.15; Rh(s) 2.84 3.87 0.00"}, "run_times": ["a search for a fragment's poses with the learned potential PET-MAD (80 atoms): 598 s on 16 vCPUs (AMD EPYC).", "relaxations with a learned potential, and not DFT (80 atoms): 37 s on one shared H100.", "rev-vdW-DF2 relaxation of a slab, 7 runs (64 to 80 atoms): 21 to 206 s each on 16 vCPUs (AMD EPYC, Intel Xeon).", "rev-vdW-DF2 single point on a slab, with a search for lower electronic states, 4 runs (64 to 80 atoms): 12 to 249 s each on 16 vCPUs (AMD EPYC).", "r²SCAN+rVV10 single point on a slab, with a search for lower electronic states, 2 runs (64 to 80 atoms): 72 to 121 s each on 16 vCPUs (AMD EPYC).", "optB88-vdW single point on a slab, with a search for lower electronic states, 2 runs (64 to 80 atoms): 21 to 43 s each on 16 vCPUs (AMD EPYC, Intel Xeon).", "RPBE single point on a slab, with a search for lower electronic states, 2 runs (64 to 80 atoms): 18 to 31 s each on 16 vCPUs (AMD EPYC).", "rev-vdW-DF2 force constants of an adsorbate by finite differences in the DFT code, 3 runs (80 atoms): 259 to 439 s each on 16 vCPUs (AMD EPYC)."]}